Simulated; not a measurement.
{"formula": "C10H9F2N3O", "space_group": "P-1", "property": "band gap", "method": {"name": "HSE06, without phonons or spin–orbit coupling, but for the values that name the coupling", "program": "dft", "known_error": "In our tests on crystals of molecules or rare-gas atoms, HSE06's gap was 2 to 4.6 eV narrower than our G₀W₀'s and 3.8 narrower than one measured band gap, though 0.3 above one edge of absorption."}, "notes": ["Coordinates of k are in the reciprocal axes of the conventional cell."], "structure": {"cell": {"a": 7.029, "b": 7.838, "c": 8.67, "alpha": 87.42, "beta": 81.78, "gamma": 85.42}, "sites": [["C", "2i", 0.1471, 0.0083, 0.2656], ["C", "2i", 0.1807, 0.515, 0.682], ["C", "2i", 0.1849, 0.3996, 0.8078], ["C", "2i", 0.1998, 0.8252, 0.2953], ["C", "2i", 0.2555, 0.4611, 0.5326], ["C", "2i", 0.2607, 0.2314, 0.7871], ["C", "2i", 0.2981, 0.5483, 0.2498], ["C", "2i", 0.2978, 0.7379, 0.0163], ["C", "2i", 0.334, 0.2932, 0.5102], ["C", "2i", 0.3345, 0.1794, 0.6379], ["H", "2i", 0.0384, 0.0232, 0.187], ["H", "2i", 0.0886, 0.0674, 0.3753], ["H", "2i", 0.1206, 0.6453, 0.6978], ["H", "2i", 0.1273, 0.4403, 0.924], ["H", "2i", 0.2715, 0.075, 0.2111], ["H", "2i", 0.2625, 0.1428, 0.8864], ["H", "2i", 0.3668, 0.6233, 0.9597], ["H", "2i", 0.3938, 0.2537, 0.3945], ["H", "2i", 0.3933, 0.0484, 0.6197], ["O", "2i", 0.3501, 0.4152, 0.1828], ["N", "2i", 0.1893, 0.7491, 0.4317], ["N", "2i", 0.2514, 0.5794, 0.4059], ["N", "2i", 0.2674, 0.7105, 0.18], ["F", "2i", 0.1262, 0.7832, 0.9625], ["F", "2i", 0.4075, 0.8716, 0.977]], "relaxed_in": "r²SCAN+rVV10", "starting_structure": "a measured one from the Crystallography Open Database"}, "values": {"band_gap_eV": 4.61, "gap_type": "direct", "valence_top_at": "zone-boundary point k = (0, 0.5, 0)", "conduction_bottom_at": "zone-boundary point k = (0, 0.5, 0)", "least_direct_gap_eV": 4.61, "band_gap_with_spin_orbit_eV": 4.61}, "ground_state": {"method": "r²SCAN+rVV10", "program": "dft", "energy_above_hull_meV_per_atom": 288, "band_gap_eV": 3.78, "magnetic_order": "none"}, "notes_on_the_results": {"notes": ["The valence bands are as high at the zone-boundary point k = (0, 0.5, 0.5), to within 0.01 eV.", "Spin–orbit coupling doesn't change the gap in r²SCAN on this structure, and so is taken not to change HSE06's.", "The remaining notes are on the crystal's structure and ground state.", "Its volume ends 9% smaller than in the measured structure from which it began. The calculation leaves out thermal and zero-point expansion."]}, "run_times": {"this_property": ["HSE06 single point with band energies (50 atoms, 12 k-points, bands at 6 k-points): 33 s on 16 vCPUs (Intel Xeon).", "r²SCAN single point, 2 runs (50 atoms): 7 s (24 k-points) and 28 s (96 k-points) on 16 vCPUs (Intel Xeon).", "r²SCAN single point with band energies, 2 runs (50 atoms, 24 k-points): 25 s (bands at 106 k-points) and 29 s (bands at 59 k-points) on 16 vCPUs (Intel Xeon).", "r²SCAN+SOC single point with band energies (50 atoms, 24 k-points, with a search for the band edges over many further k-points): 44 s on 16 vCPUs (Intel Xeon).", "Together these used 44 vCPU-minutes.", "Of these, the runs added for a study of the band edges with spin–orbit coupling (methods run: r²SCAN, r²SCAN+SOC) used 35 vCPU-minutes.", "A calculation may also rest on runs that weren't added for it."]}}